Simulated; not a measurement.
{"series": "A molecule breaks one of a surface atom's bonds (the etchant: F₂; the proton's relay: none; the surface: Si₀.₅Ge₀.₅(100)-(2×1), with one F on each dimer atom; the site: 3; the atom's end groups: F; the atom's bonds to the solid: 3; the kind of bond: one to the solid)", "what_changes": "the bond", "about": "These values are gathered from the members' own records, and the series may have further members that aren't given here. A pair of members is compared in the methods that have both. The methods disagree on it if two put it in opposite orders, each by more than any stated margin, and it's otherwise too close to tell if one is within that margin. Signs are counted likewise. A percentage is null where the mean size is within the margin. Agreement between methods doesn't show that they're right.", "quantities": [{"quantity": "the reaction energy, in eV", "methods_and_checks": ["Plane-wave PAW DFT on slabs in the DFT code, with no zero-point terms. A learned potential proposed the structures, r²SCAN+rVV10 converged them, and any other method is a single point on those. Where 17 saddles from the same search were set against experiments, mostly for small molecules on silicon and metals, r²SCAN+rVV10's energy from the gas was off by 0.38 eV on average (70% of their mean size), and too low in 16. Against seven measured activation energies of eliminations from silanes, halodisilanes and germanes in the gas, r²SCAN+rVV10 with zero-point terms was off by 0.18 eV on average (8%), and missed our mark on the changes between like reactions (0.28 eV off, or about 100% of their mean size). On those molecules ωB97M-V (7%) and CCSD(T) (5%) met our marks. The highest step of one atom's removal didn't predict the measured activation energies of eight whole etches of Si and SiO₂, and missed our mark. Three of those, all by halogens or their atoms, had a stage for which no path to a stable product was found, and the other five were off by 0.8 eV on average (about 80%). RPBE has no dispersion term, so can put a state that dispersion binds, as it does a large adsorbed molecule, far too high. The methods' agreement is therefore also counted without it."], "members": [{"member": "to *Si (a back bond)", "note": "Its own record lists a doubt. A search for the etchant's first reaction there has a record of its own.", "r²SCAN+rVV10": -6.46, "HSE06-D3(BJ)": -6.13, "rev-vdW-DF2": -6.08, "RPBE": -5.44, "ωB97M-V": -6.49}, {"member": "to *SiF (a dimer bond)", "note": "Its own record lists a doubt. A search for the etchant's first reaction there has a record of its own.", "r²SCAN+rVV10": -7.71, "HSE06-D3(BJ)": -7.41, "rev-vdW-DF2": -7.2, "RPBE": -6.51, "ωB97M-V": -7.79}], "agreement": {"margin": 0.03, "all methods but RPBE": {"on_each_member's_sign": {"agree": 2, "disagree": 0}, "on_each_pair's_order": {"agree": 1, "disagree": 0}}, "all methods": {"on_each_member's_sign": {"agree": 2, "disagree": 0}, "on_each_pair's_order": {"agree": 1, "disagree": 0}}, "HSE06-D3(BJ) against r²SCAN+rVV10": {"on_each_member's_sign": {"agree": 2, "disagree": 0}, "on_each_pair's_order": {"agree": 1, "disagree": 0}, "mean_difference": 0.315, "mean_absolute_difference_as_percent_of_the_mean_size": 4.4, "mean_absolute_difference_in_changes_between_members_as_percent_of_their_mean_size": 2.4}, "rev-vdW-DF2 against r²SCAN+rVV10": {"on_each_member's_sign": {"agree": 2, "disagree": 0}, "on_each_pair's_order": {"agree": 1, "disagree": 0}, "mean_difference": 0.445, "mean_absolute_difference_as_percent_of_the_mean_size": 6.3, "mean_absolute_difference_in_changes_between_members_as_percent_of_their_mean_size": 10.4}, "ωB97M-V against r²SCAN+rVV10": {"on_each_member's_sign": {"agree": 2, "disagree": 0}, "on_each_pair's_order": {"agree": 1, "disagree": 0}, "mean_difference": -0.055, "mean_absolute_difference_as_percent_of_the_mean_size": 0.8, "mean_absolute_difference_in_changes_between_members_as_percent_of_their_mean_size": 4.0}, "RPBE against r²SCAN+rVV10": {"on_each_member's_sign": {"agree": 2, "disagree": 0}, "on_each_pair's_order": {"agree": 1, "disagree": 0}, "mean_difference": 1.11, "mean_absolute_difference_as_percent_of_the_mean_size": 15.7, "mean_absolute_difference_in_changes_between_members_as_percent_of_their_mean_size": 14.4}}}]}